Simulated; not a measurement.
{"film": "amorphous Ga–Zn oxide (Ga:Zn = 1:2)", "defect": "an oxygen vacancy", "method": "Plane-wave PAW DFT in VASP 6.6.1, with the potentials In_d, Ga_d_GW, Zn, O and H, at 450 eV, in a periodic amorphous cell of about 72 metal atoms, made self-consistent at the one k-point (¼, ¼, ¼). Each run begins with a rough one in PBEsol, which in a charged cell gives a BRMIX warning, as it starts from neutral atoms. Every run is a single point at a structure that r²SCAN relaxed in our DFT code, in a cell that a learned potential had quenched. A defect's structure is a minimum from a search about one site. It needn't be the lowest there, nor its charge the stable one. The cell has one defect for about 100 O, and a uniform background cancels any charge. Its O are matched to the perfect film's by the least movement, which also names any vacant site, and a distance from the defect is from the nearest of that site and its H. r²SCAN and LAK are meta-GGAs, and HSE06 is a screened hybrid. A shift is a core electron's binding energy, as XPS sees it, less its element's mean in the perfect cell. An initial-state shift has no hole, and is that of the depth of r²SCAN's 1s level, for the metals too. A shift with the hole comes from the cost in total energy of taking an electron from one atom's O 1s, In 3d, Ga 2p or Zn 2p shell and out of the cell, while the valence electrons relax, without spin, and the atoms and the other core electrons are held. That cost less the 1s level's depth is set against its mean over eight O, or two atoms of that metal, drawn at random from the perfect cell, and the difference is added to the initial-state shift. A defect's cell is aligned with the perfect one on the levels of the half of the atoms that lie furthest from the defect. The atoms described are any hydroxyl's O, the nearest metal to any H on metal and, where electrons are trapped, the nearby metal or pair of metals whose spheres gain most s electrons in r²SCAN. Beside an H, those must also match the metals that hold the electrons in our DFT code. If that leaves no O or no metal, the most changed one is added, which is that within 4 Å whose 1s level the defect moves most, up or down. In, Ga and Zn count as bonded to O within 2.65, 2.35 and 2.5 Å, and to H within 2.45, 2.2 and 2.25, and H to O within 1.3.", "film's_making": "The film is modelled by 7 cubic, periodic and stoichiometric cells of 156 atoms, with no surface and no hydrogen of their own. A learned potential cooled each from a melt, at 30 K/ps from 1,900 to 700 K, at no pressure. Most compositions were cooled more slowly, but those like this one then tend to crystallise. 1 more of this film's cells was dropped for beginning to crystallise. r²SCAN relaxed the cells to zero pressure, though a cube keeps a shear stress of about 1 GPa, and aged them: it put a vacancy (neutral, and +2) or a proton at each O, or a hydride beside each metal atom, relaxed, undid that and relaxed again, and kept any form that was over 0.04 eV lower with no O–O or metal–metal bond. A wider search can still find lower ones. A sputtered or ALD film isn't made so, and its structure may differ.", "known_errors": "An initial-state shift can have the wrong sign beside a defect: in our first 450 or so defects, r²SCAN's hole added 0.4 to 1.0 eV at a hydroxyl, and took 0.3 to 1.0 eV from a metal with trapped electrons, 0.2 ± 0.1 from a hydride's metal and 0.1 ± 0.2 from an O beside a vacancy. Beside a charged defect that was alone, with no free carriers, the shifts would be roughly 0.2 eV higher for each positive charge and lower for each negative one, which can be 100% of them, and that isn't added. The few drawn atoms leave the zero of the shifts with a hole unsure by about 0.04 eV, or 8% of a shift of 0.5 eV. In five defects' cells, a cutoff of 600 eV or four k-points moved r²SCAN's shifts by at most 0.01 eV, or 2% of their mean size. Between gases, such shifts were within about 5% of those of PySCF with all electrons, though each metal had only two or three gases. No larger cell was tried, and no second code has repeated a film.", "lab_check": "Against hydroxyls' measured O 1s shifts in eight crystalline hydroxides and oxyhydroxides, r²SCAN's were 14% (0.16 eV) off on average, mostly too small, which passes our bar of 25%. LAK's and HSE06's were 12% off. In amorphous InGaZnO₄, ZnGa₂O₄ and ZnAl₂O₄, seven separations of O 1s from a metal's line, less the same in that metal's own oxide, were 92% (0.23 eV) off in r²SCAN, which misses that bar, though the sources themselves scatter by 0.1 to 0.3 eV. The shifts of metal–metal bonds in GaSe and InSe had the right sign and were 33% too small, but are too few for a test. No shift at a vacancy or a hydride was checked.", "series": "XPS shifts: oxygen vacancies in amorphous Ga–Zn oxide (Ga:Zn = 1:2)", "cell": {"name": "cell 7, site 122", "atoms_with_no_defect": "Ga24 Zn48 O84", "side_Å": 12.62, "film's_density_g/cm³": 5.14}, "charge": "+2", "metals_about_the_vacant_site_in_the_perfect_film": "GaZn2", "atoms_within_4_Å_of_the_defect_or_described_below,_by_their_numbers_in_this_cell,_xyz_in_Å": "the vacant site: 0.00 0.00 0.00; O 73: -1.67 0.57 0.84; Zn 67: -0.94 -1.19 1.39; Zn 46: -0.48 1.99 0.56; O 97: 0.89 -1.00 2.02; Ga 19: 1.53 0.27 -1.91; O 117: 0.61 -1.27 -2.08; O 118: 0.44 1.68 -1.88; Zn 34: 0.59 -2.78 -0.79; O 91: 0.63 1.99 2.16; O 152: -1.09 -2.86 0.29; Zn 60: -3.23 0.36 -0.34; Ga 10: 1.19 0.47 3.08; O 78: 3.25 0.24 -1.58; O 83: 2.57 -2.65 -0.03; O 127: -0.56 3.72 -0.29; Ga 4: -0.67 -1.50 -3.43; O 131: -1.73 0.02 -3.39; Zn 64: 2.63 -1.94 2.03; Zn 41: 1.17 3.43 -1.43; Zn 28: -2.48 -2.74 -1.24; O 136: -2.38 -1.64 2.69", "about_this_form": ["A wider search in r²SCAN has since found a lower form at this site and charge.", "The perfect film here is a lower form of the cell, to which the search for this defect led, though the drawn atoms are the first form's.", "The film doesn't go back once this defect is undone, so its changes include a lasting rearrangement."], "atoms": [{"line": "O 1s of atom 118", "is": "the most changed O within 4 Å", "neighbours_(and_how_many_O_each_metal_has)": "Ga at 1.78 Å (3 O), Zn at 1.94 Å (4 O), Zn at 2.05 Å (4 O)", "from_the_defect_Å": 2.56, "in_the_perfect_film": "Ga at 1.83 Å (4 O), Zn at 1.91 Å (4 O), Zn at 1.91 Å (4 O)", "moved_from_there_Å": 0.28, "initial-state_shift_in_r²SCAN_eV": 0.71, "of_which_the_change_from_the_perfect_film_eV": 1.39, "shift_with_the_hole_eV": {"r²SCAN": 0.67, "LAK": 0.67, "HSE06": 0.72}}, {"line": "Ga 2p of atom 19", "is": "the most changed metal within 4 Å", "neighbours": "O at 1.75, 1.78 and 1.80 Å; nearest metal Zn at 3.12 Å", "from_the_defect_Å": 2.46, "in_the_perfect_film": "O at 1.83, 1.83, 1.84 and 1.86 Å; nearest metal Zn at 3.00 Å", "moved_from_there_Å": 0.64, "initial-state_shift_in_r²SCAN_eV": 0.98, "of_which_the_change_from_the_perfect_film_eV": 1.62, "shift_with_the_hole_eV": {"r²SCAN": 0.95, "LAK": 0.9, "HSE06": 1.07}}], "other_atoms_within_4_Å": {"columns": "the atom (and its neighbours), its distance from the defect in Å, its initial-state shift in r²SCAN, and the change in that from the perfect film, in eV", "rows": ["O 73 (Zn4) 1.95 0.26 0.15", "Zn 67 (4 O) 2.06 0.06 0.12", "Zn 46 (3 O, was 4 O) 2.12 0.82 1.04", "O 97 (GaZn2) 2.43 -0.10 0.26", "O 117 (Ga2Zn) 2.52 0.62 0.82", "Zn 34 (4 O) 2.95 0.08 0.16", "O 91 (Ga2Zn) 3.00 0.36 0.14", "O 152 (GaZn3) 3.07 0.86 0.23", "Zn 60 (4 O) 3.27 -0.07 -0.74", "Ga 10 (4 O) 3.34 0.09 0.02", "O 78 (GaZn2) 3.62 0.44 0.90", "O 83 (GaZn3, was GaZn2) 3.69 0.13 0.59", "O 127 (GaZn3) 3.77 0.66 0.65", "Ga 4 (4 O) 3.81 0.03 0.11", "O 131 (Ga2Zn) 3.81 0.12 0.14", "Zn 64 (4 O) 3.85 -0.07 0.17", "Zn 41 (4 O) 3.89 0.48 0.77", "Zn 28 (4 O) 3.90 0.26 -0.04", "O 136 (Zn4) 3.96 0.23 -0.12"]}, "initial-state_shifts_in_r²SCAN_of_the_cell's_83_O": {"mean_change_from_the_perfect_film_of_the_11_within_4_Å_eV": 0.47, "greatest_eV": {"here": 1.06, "at_the_same_sites_in_the_perfect_film": 1.0}, "number_over_+0.8_eV": {"here": 2, "at_the_same_sites_in_the_perfect_film": 1}}, "rough_addition_to_the_shifts_beside_the_defect_if_it_were_alone,_with_no_background_or_free_carriers,_as_a_point_charge_in_the_film's_calculated_static_permittivity_eV": 0.5, "mean_seconds_for_one_hole_on_16_vCPUs,_with_the_last_two_starting_from_r²SCAN's_orbitals": {"the start in PBEsol": 280, "r²SCAN": 398, "LAK": 385, "HSE06": 2837}, "run_times": ["r²SCAN ground state, with core levels and field gradients, in VASP, 2 runs (155 to 156 atoms): 371 to 462 s each on 16 vCPUs (AMD EPYC).", "single points with a core hole in r²SCAN, then LAK, then HSE06, in VASP, 2 runs (155 atoms): 3,429 to 4,371 s each on 16 vCPUs (AMD EPYC, Intel Xeon).", "LAK ground state, with core levels and field gradients, in VASP (155 atoms): 475 s on 16 vCPUs (Intel Xeon).", "HSE06 ground state, with core levels and field gradients, in VASP (155 atoms): 3,571 s on 16 vCPUs (AMD EPYC)."]}